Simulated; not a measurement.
{"formula": "SrZnOSe", "space_group": "P6_3mc", "property": "lattice thermal conductivity", "of": {"temperature_K": 300}, "method": {"name": "the phonons' Boltzmann equation with three-phonon, four-phonon and isotope scattering, and wave-like tunnelling between branches, on forces from r²SCAN", "program": "The DFT code, phono3py 4.13 and FourPhonon 1.3, with our own scripts for the force constants", "known_error": "In our test of r²SCAN near 300 K on 44 crystals that are bonded in three dimensions, it lay typically 13% above single crystals' measured values and 50% above polycrystals', and one in ten was off by a factor of 2."}, "notes": ["The crystal is taken as perfectly ordered, and any mixing of its elements on one kind of site, as in a solid solution, would usually lower the conductivity, and greatly if their masses differ widely.", "The conductivity is a mean over directions, for the perfect lattice as it is at 0 K, whether or not that survives to this temperature.", "The force constants were fitted to the forces in 108 randomly displaced supercells, with Born charges found by perturbation theory with r²SCAN.", "The strongest bonds set the cubic forces' share, which says little of a loosely held atom.", "The carriers' medians are weighted by the heat that each mode carries, and that of the free path needn't be the product of the other two. These medians follow whichever modes still carry the heat, so more scattering can raise them.", "Branches are counted from the lowest at each wavevector.", "The phonons' mesh has 1,445 wavevectors, and a listed mode's share of the heat is that of all its equivalent wavevectors together. The modes nearest Γ also stand for the longer waves that the mesh misses, so their shares, and those of the lowest frequencies, depend on the mesh.", "Tunnelling between branches is in the conductivity, and is left out of the shares of the heat and of the medians.", "The grains' walls are taken to scatter every phonon. The values by axis within one grain include tunnelling.", "Wavevectors q are in the reciprocal axes of the conventional cell.", "The remaining notes are on the crystal's structure and ground state.", "The gap in r²SCAN is typically 20 to 30% too narrow, by our tests."], "caution": "Some of these results are doubtful; see the notes after them.", "values": {"conductivity_W_per_m_K": 4.9, "conductivity_by_axis_W_per_m_K": {"a": 5.7, "b": 5.7, "c": 3.2}, "isotopically_pure_conductivity_W_per_m_K": 4.9, "conductivity_in_100_nm_grains_W_per_m_K": 3.6, "conductivity_by_axis_within_one_100_nm_grain_W_per_m_K": {"a": 4.3, "b": 4.3, "c": 2.3}, "frequency_below_which_heat_is_carried_in_100_nm_grains_cm-1": {"50%": 75, "90%": 152}, "percent_of_heat_by_the_lowest_three_branches_in_100_nm_grains": 43, "lattice_thermal_diffusivity_mm2_per_s": 2.7, "isochoric_heat_capacity_MJ_per_m3_K": 1.81, "heat_carriers": {"median_free_path_nm": 18, "median_speed_km_per_s": 2.1, "median_lifetime_ps": 8.8, "percent_of_heat_capacity_that_carries_half_the_heat": 3.3}, "frequency_below_which_heat_is_carried_cm-1": {"50%": 64, "90%": 144}, "percent_of_heat_by_frequency_cm-1": {"0 to 20": 10, "20 to 40": 19, "40 to 60": 18, "60 to 80": 17, "80 to 100": 11, "100 to 120": 9, "120 to 140": 7, "140 to 160": 4, "160 to 180": 1, "180 to 200": 0, "over 200": 5}, "percent_of_heat_by_branch": {"1": 18, "2": 16, "3": 19, "4": 6, "5": 8, "6": 4, "7 to 24": 30}, "modes_that_carry_the_most_heat": [{"branch": 3, "at": "q = (1/17, 0, 0)", "equivalent_wavevectors": 6, "frequency_cm-1": 27, "speed_km_per_s": 4.7, "lifetime_ps": 55, "percent_of_heat": 4.6}, {"branch": 1, "at": "q = (1/17, 0, 0)", "equivalent_wavevectors": 6, "frequency_cm-1": 14, "speed_km_per_s": 2.4, "lifetime_ps": 140, "percent_of_heat": 3.0}, {"branch": 1, "at": "q = (1/17, 0, 1/5)", "equivalent_wavevectors": 12, "frequency_cm-1": 19, "speed_km_per_s": 2.4, "lifetime_ps": 70, "percent_of_heat": 2.8}, {"branch": 3, "at": "q = (1/17, 0, 1/5)", "equivalent_wavevectors": 12, "frequency_cm-1": 36, "speed_km_per_s": 4.4, "lifetime_ps": 17, "percent_of_heat": 2.3}, {"branch": 3, "at": "q = (1/17, 1/17, 0)", "equivalent_wavevectors": 6, "frequency_cm-1": 45, "speed_km_per_s": 4.3, "lifetime_ps": 26, "percent_of_heat": 1.5}, {"branch": 2, "at": "q = (1/17, 0, 1/5)", "equivalent_wavevectors": 12, "frequency_cm-1": 20, "speed_km_per_s": 2.4, "lifetime_ps": 36, "percent_of_heat": 1.4}, {"branch": 3, "at": "q = (1/17, 1/17, 1/5)", "equivalent_wavevectors": 12, "frequency_cm-1": 51, "speed_km_per_s": 4.2, "lifetime_ps": 14, "percent_of_heat": 1.4}, {"branch": 2, "at": "q = (1/17, 0, 0)", "equivalent_wavevectors": 6, "frequency_cm-1": 14, "speed_km_per_s": 2.5, "lifetime_ps": 48, "percent_of_heat": 1.2}], "heat_capacity_weighted_anharmonic_linewidth_percent_of_frequency": 1.4, "cubic_forces_at_classical_thermal_displacements_percent_of_harmonic": 22, "four_phonon_percent_of_heat_carrying_phonons_scattering": 12, "tunnelling_percent_of_conductivity": 2}, "structure": {"cell": {"a": 4.019, "c": 11.812}, "sites": [["Sr", "2b", "1/3", "2/3", 0], ["Zn", "2a", 0, 0, 0.2188], ["O", "2a", 0, 0, 0.059], ["Se", "2b", "1/3", "2/3", 0.298]], "relaxed_in": "r²SCAN", "starting_structure": "a calculated one, made by putting other elements into a structure from the Materials Project or the Crystallography Open Database and relaxing it with the learned potential PET-OMat"}, "ground_state": {"method": "r²SCAN", "program": "dft", "energy_above_hull_meV_per_atom": 0, "magnetic_order": "none"}, "notes_on_the_results": {"notes": ["The conductivity would be 15% higher without four-phonon scattering, and 5% lower in the relaxation-time approximation.", "Our own correction for the longest sound waves, which phono3py's mesh samples poorly, gives 8% of the conductivity.", "By the fitted force constants, the lowest optical mode at Γ is 54 cm⁻¹, moving the atoms mostly perpendicular to c, with 36% of its kinetic energy on Zn, 34% on Se and 26% on Sr; and the lowest mode of the waves that double the cell, at A, is 34 cm⁻¹, moving the atoms mostly perpendicular to c, with 34% of its kinetic energy on Sr, 32% on Se and 28% on Zn. Under 40 cm⁻¹ the fit can be off by tens of cm⁻¹, and can hide a weak instability. A mode can be low because its atoms are heavy, so these shares needn't show which atom is held most loosely.", "A separate calculation of its harmonic spectrum, by frozen waves, found no imaginary mode at its own wavevectors."]}, "run_times": {"this_property": ["Drawing of randomly displaced supercells: 1 s on 4 vCPUs (AMD EPYC).", "r²SCAN single point, 110 runs: from 8 s (24 atoms, 4 k-points) to 22 s (24 atoms, 18 k-points) on 4 vCPUs (AMD EPYC), summing to 26 min.", "r²SCAN single point, 2 runs (40 atoms, 10 k-points): 11 to 12 s each on 16 vCPUs (AMD EPYC).", "r²SCAN DFPT permittivity and Born charges with their ground state (8 atoms, 147 k-points, further k-points of its own for the field's response): 23 s on 16 vCPUs (AMD EPYC).", "phono3py and FourPhonon, phonon Boltzmann transport with three-phonon scattering and randomly sampled four-phonon processes, after a fit of force constants to given forces (8 atoms, 1,445 three-phonon q-points): 3.8 min on 16 vCPUs (AMD EPYC).", "Together these used 3.0 vCPU-hours."]}}